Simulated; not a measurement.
{"formula": "Ba2ZnTeO6", "space_group": "R-3m", "property": "elastic stiffness", "method": {"name": "r²SCAN, from the stresses under small strains with the atoms relaxed, at 0 K", "program": "dft", "known_error": "In our tests of r²SCAN on semiconductors and insulators without moments, the bulk modulus was typically 6% from the measured one (167 crystals), and the shear modulus 4%, mostly too high (57)."}, "notes": ["The values leave out spin–orbit coupling.", "The remaining notes are on the crystal's structure and ground state.", "The gap in r²SCAN is typically 20 to 30% too narrow, by our tests."], "caution": "Some of these results are doubtful; see the notes after them.", "values": {"bulk_modulus_GPa": null, "shear_modulus_GPa": null, "young_modulus_GPa": null, "poisson_ratio": null, "elastically_stable": null, "elastic_constants_GPa": null, "density_g_per_cm3": 6.63}, "structure": {"cell": {"a": 5.835, "c": 28.715}, "sites": [["Ba", "6c", 0, 0, 0.1276], ["Ba", "6c", 0, 0, 0.2812], ["Zn", "6c", 0, 0, 0.4032], ["Te", "3a", 0, 0, 0], ["Te", "3b", 0, 0, 0.5], ["O", "18h", 0.1531, 0.8469, 0.4598], ["O", "18h", 0.1553, 0.8447, 0.0391]], "relaxed_in": "r²SCAN", "starting_structure": "a calculated one from the Materials Cloud three-dimensional crystals database, as copied in the data set Massive Atomic Diversity"}, "ground_state": {"method": "r²SCAN", "program": "dft", "energy_above_hull_meV_per_atom": 0, "magnetic_order": "none"}, "notes_on_the_results": {"notes": ["A strain of about 1% moves atoms by up to 0.26 Å, too far for the stresses to be taken as linear in it, so there are no reliable elastic constants. The crystal is very soft along that motion, or unstable. Atoms of the site O2, counting that element's sites in the structure's order, move furthest, one of them roughly along [1−1−1], under the strain ε₃ = +1%, ε₄ = +0.8%, ε₅ = −1.3% (x along a and y in the plane of a and b).", "A linear fit to the stresses all the same gives, in GPa, C₁₁ = 198, C₁₂ = 80.7, C₁₃ = 66.9, C₃₃ = 224, C₄₄ = 31.2, C₁₄ = −4.2 (atoms relaxed under strains of about 1%, x along a and y in the plane of a and b). Hill's mean of those gives a bulk modulus of 116 GPa and a shear modulus of 47.8 GPa. These numbers may be far off, and don't count as results."]}, "run_times": {"this_property": ["r²SCAN relaxation in a fixed cell for the elastic constants, 4 runs (20 atoms, 64 k-points): from 23 s to 32 s (both of those: 8 steps) on 16 vCPUs (AMD EPYC), summing to 1.8 min."]}}